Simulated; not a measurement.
{"formula": "Ba2MgFe2B2P4O18", "space_group": "P1", "property": "effective masses", "method": {"name": "r²SCAN+U without spin–orbit coupling or phonons, as the bare bands' conductivity masses, averaged over each edge's carriers at 300 K", "program": "The DFT code and BoltzTraP2 26.3.1"}, "notes": ["A carrier's mass is the harmonic mean over directions.", "The distance to the next band is the least at one k-point, among the states within 0.1 eV of the edge.", "A density-of-states mass is that of one band with both spins which would hold as many carriers.", "The moments are held in their order, which a real crystal may have lost at 300 K. Another order, even of nearly the same energy, can halve or double a heavy mass.", "Values are capped at 50 mₑ. A heavier mass is only rough, and the interpolation's noise can make it far too light.", "These masses can depend strongly on the U, and with the same U two codes differed by a quarter in one of our tests. Real carriers in such a crystal may hop as small polarons, which are left out.", "Coordinates of k are in the reciprocal axes of the conventional cell.", "The remaining notes are on the crystal's structure and ground state.", "In our tests on oxides, the gap in r²SCAN with a U missed measured ones by 0.5 eV on average, and was about as often too wide as too narrow.", "r²SCAN+U can choose the wrong magnetic order, or give one to a crystal that really has none."], "caution": "Some of these results are doubtful; see the notes after them.", "structure": {"cell": {"a": 5.329, "b": 8.154, "c": 8.214, "alpha": 89.59, "beta": 87.66, "gamma": 80.48}, "sites": [["Ba", "1a", 0, 0, 0], ["Ba", "1a", 0.4444, 0.2388, 0.6248], ["Mg", "1a", 0.4607, 0.3186, 0.102], ["Fe", "1a", 0.2207, 0.6213, 0.3102], ["Fe", "1a", 0.9804, 0.9219, 0.52], ["B", "1a", 0.6078, 0.6641, 0.0547], ["B", "1a", 0.8362, 0.5755, 0.5726], ["P", "1a", 0.4982, 0.9347, 0.2516], ["P", "1a", 0.5194, 0.8225, 0.7483], ["P", "1a", 0.9257, 0.4184, 0.8805], ["P", "1a", 0.9403, 0.3085, 0.3673], ["O", "1a", 0.174, 0.3156, 0.9337], ["O", "1a", 0.1976, 0.3664, 0.3227], ["O", "1a", 0.2402, 0.8741, 0.2873], ["O", "1a", 0.274, 0.9292, 0.6962], ["O", "1a", 0.4566, 0.5595, 0.1284], ["O", "1a", 0.4553, 0.0712, 0.1212], ["O", "1a", 0.4573, 0.7682, 0.9256], ["O", "1a", 0.5909, 0.6614, 0.6452], ["O", "1a", 0.6142, 0.987, 0.4029], ["O", "1a", 0.6896, 0.7868, 0.1701], ["O", "1a", 0.7108, 0.3147, 0.889], ["O", "1a", 0.7354, 0.9251, 0.7432], ["O", "1a", 0.7555, 0.4555, 0.455], ["O", "1a", 0.8093, 0.2576, 0.2219], ["O", "1a", 0.855, 0.5811, 0.9803], ["O", "1a", 0.9844, 0.4689, 0.701], ["O", "1a", 0.9907, 0.1713, 0.4977], ["O", "1a", 0.9929, 0.6785, 0.4988]], "relaxed_in": "r²SCAN+U (U = 2.5 eV on Fe)", "starting_structure": "a calculated one from the Materials Project"}, "values": {"electron_mass_mₑ": "over 50", "electron_masses_by_direction_mₑ": {"at 27° from [10−1]": "over 50", "at 18° from b": "over 50", "at 19° from [101]": "over 50"}, "electron_density_of_states_mass_mₑ": 16, "effective_density_of_conduction_states_at_300_K_per_cm3": 1.7e+21, "conduction_bottom_at": "zone-boundary point k = (0, 0.5, 0.5)", "distance_to_the_next_conduction_band_of_its_spin_eV": 0.49, "distance_to_the_conduction_bottom_of_the_other_spin_eV": 0.43, "hole_mass_mₑ": "over 50", "hole_masses_by_direction_mₑ": {"along a": 18, "at 4° from the normal to the ab plane": "over 50", "at 4° from the normal to the ac plane": "over 50"}, "hole_density_of_states_mass_mₑ": 13, "effective_density_of_valence_states_at_300_K_per_cm3": 1.1e+21, "valence_top_at": "zone-boundary point k = (0.5, 0.5, 0)", "distance_to_the_next_valence_band_of_its_spin_eV": 0.84, "distance_to_the_valence_top_of_the_other_spin_eV": 0.36}, "ground_state": {"method": "r²SCAN+U", "program": "dft", "energy_above_hull_meV_per_atom": 10, "magnetic_order": "ferrimagnetic"}, "notes_on_the_results": {"notes": ["Electrons, whose edge lies at the zone-boundary point k = (0, 0.5, 0.5): 270 mₑ at 27° from [10−1], 470 at 18° from b and 630 at 19° from [101], with a harmonic mean of 400. Their density-of-states mass, that of one band with both spins which would hold as many carriers as all their valleys do, is 16.4 mₑ. At the edge's own wavevector, the next band of its spin lies 0.60 eV higher. Among the states within 0.1 eV of the edge, that vertical distance falls to about 0.49 eV. The other spin's edge lies about 0.43 eV higher.", "Holes, whose edge lies at the zone-boundary point k = (0.5, 0.5, 0): 18.3 mₑ along a, 3600 at 4° from the normal to the ab plane and 7800 at 4° from the normal to the ac plane, with a harmonic mean of 55. Their density-of-states mass, that of one band with both spins which would hold as many carriers as all their valleys do, is 12.8 mₑ. At the edge's own wavevector, the next band of its spin lies 0.96 eV lower. Among the states within 0.1 eV of the edge, that vertical distance falls to about 0.84 eV. The other spin's edge lies about 0.36 eV lower."], "on_the_method": {"known_error": "We have no test on magnets or on bands as narrow as its electrons' and holes', whose masses depend strongly on the functional and the U, and whose real carriers often hop as small polarons."}}, "run_times": {"this_property": ["r²SCAN+U single point with band energies, 4 runs (29 atoms, 112 k-points, spin-polarised): from 73 s (bands at 40 k-points) to 4.4 min (bands at 320 k-points) on 16 vCPUs (AMD EPYC), summing to 11 min.", "BoltzTraP2, band interpolation and Boltzmann transport (29 atoms, 4 bands, 82 irreducible k-points): 3 s on 4 vCPUs (Intel Xeon).", "Together these used 3.0 vCPU-hours."]}}